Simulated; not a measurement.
{"material": "amorphous Si₆₉Ca₂₅Zr₆ oxide", "family": "silicate glasses and oxynitrides", "design": {"base": "Si", "second": "Ca", "second_percent": 25, "third": "Zr", "third_percent": 6, "fourth": null, "fourth_percent": 0, "nitrogen": 0}, "nominal_atomic_percent": {"Ca": 9.09, "O": 63.64, "Si": 25.09, "Zr": 2.18}, "method": "One cell of this glass, which learned potentials quenched from the melt and DFT then relaxed. One cell's values scatter about the glass's. Springs kept the hot anions from pairing. So fast a quench leaves more disorder than a real glass has, and the composition may really crystallise or unmix. VASP then calculated the cells in r²SCAN+rVV10 at one k-point, without spin. A cell counts as relaxed if no force is over 0.15 eV/Å. A learned potential proposes how the ions follow a strain or a field, and directions in which it slides are pinned. That can leave one cell's modulus a fifth too high. The moduli are Voigt's averages, an upper bound. Neighbours are counted within 1.32 times the cation's usual distance to its three nearest anions, and their means are over the cations. The mean bond length averages each kind of bond's median. The formation energy is from the elements' crystals and molecules, whose runs had their own cutoff and k-meshes, with no correction. The electrons' responses are plain r²SCAN's. The spectrum is of independent electrons on a finer mesh, with the empty bands raised by HSE06's shift. Tauc's line is fitted where α is 30,000 to 200,000 per cm, and no gap is given where it ends well below the cells' lowest transitions. The index is at 633 nm, from ε∞ in a finite field, with that spectrum's dispersion.", "check_against_measurements": {"summary": "Against measurements on dense films and bulk glasses of oxides and oxynitrides, this method's mean error, and its root-mean-square error in a change, were: density 1% low and 5% (45 cases); Young's modulus 18% low and 21% (29 cases); index 1% high and 3% (34 cases); dielectric constant κ 3% low and 37% (76 cases); Tauc gap 13% low and 23% (31 cases, and 1 with no value). Over amorphous materials of all sorts, they were 1% high and 2% for 50 bond lengths, and 1% high and 13% for 53 coordination numbers. No formation energy or thermal conductivity was compared.", "properties": {"density": {"bar": "met", "least_change_taken_as_resolved": "12%"}, "Young's modulus": {"bar": "missed, with an error in a change of 21% (23% among films), against a bar of 11% and 64% for predicting no change", "least_change_taken_as_resolved": "26%"}, "refractive index": {"bar": "missed, with an error in a change of 4.1% among films, against a bar of 3.5% and 19% for predicting no change", "least_change_taken_as_resolved": "7%"}, "dielectric constant κ": {"bar": "missed, with an error in a change of 37% (45% among films), against a bar of 15% and 90% for predicting no change", "least_change_taken_as_resolved": "45%"}, "Tauc gap": {"bar": "missed, with an error in a change of 23%, against a bar of 9% and 39% for predicting no change", "least_change_taken_as_resolved": "26%"}, "mean bond length": {"bar": "missed, with an error in a change of 2.7% among films, against a bar of 2% and 22% for predicting no change", "least_change_taken_as_resolved": "4%"}, "mean coordination number": {"bar": "missed, with an error in a change of 13% (15% among films), against a bar of 10% and 69% for predicting no change", "least_change_taken_as_resolved": "17%"}}}, "atoms_in_the_cell": {"Ca": 9, "O": 65, "Si": 25, "Zr": 3}, "density_g_per_cm3": 2.853, "youngs_modulus_gpa": 75.514, "mean_coordination": 4.703, "mean_bond_length_angstrom": 1.918, "formation_energy_ev_per_atom": -3.122, "static_dielectric_constant": 7.754, "refractive_index": 1.623, "tauc_gap_ev": 6.369, "bulk_modulus_gpa": 50.433, "shear_modulus_gpa": 30.195, "electronic_dielectric_constant": 2.593, "hse06_gap_between_levels_at_gamma_ev": 5.671, "failures": [], "structure_from_the_learned_potential": {"cubic_cell_side_angstrom": 11.167, "positions_angstrom": {"Ca": [[10.842, 7.954, 3.826], [9.422, 6.31, 8.559], [9.293, 0.766, 0.632], [8.79, 9.589, 9.223], [3.958, 4.186, 2.299], [7.468, 2.138, 7.195], [1.295, 3.37, 8.631], [7.941, 9.317, 2.634], [9.142, 5.256, 5.094]], "O": [[5.544, 7.106, 4.804], [3.7, 6.21, 1.361], [7.228, 7.239, 0.99], [2.745, 2.212, 2.0], [3.201, 3.863, 7.408], [1.97, 6.001, 6.078], [10.69, 5.638, 3.599], [5.434, 3.667, 8.994], [4.977, 10.935, 1.066], [5.331, 6.187, 10.653], [9.467, 5.972, 0.027], [5.28, 5.58, 7.112], [1.503, 0.698, 8.898], [9.389, 3.357, 0.367], [6.511, 9.81, 8.711], [2.505, 0.479, 0.131], [7.106, 2.274, 4.827], [3.187, 8.629, 7.849], [8.186, 0.124, 7.478], [7.691, 7.388, 9.591], [1.799, 2.977, 10.716], [3.297, 7.74, 3.603], [9.176, 3.404, 6.416], [6.72, 3.707, 0.206], [3.673, 0.119, 3.342], [0.818, 8.318, 5.958], [7.573, 6.658, 6.472], [9.203, 8.345, 7.444], [7.047, 9.274, 6.141], [5.59, 2.909, 3.201], [2.007, 10.788, 6.217], [0.327, 4.743, 1.17], [9.433, 7.681, 2.089], [5.372, 8.493, 10.816], [5.522, 3.081, 6.481], [1.96, 4.671, 3.31], [10.97, 10.212, 4.822], [10.21, 0.166, 9.842], [10.694, 1.748, 7.697], [4.275, 9.305, 5.48], [6.438, 0.312, 3.107], [6.375, 1.458, 10.024], [5.557, 0.193, 6.843], [10.819, 4.576, 9.584], [8.195, 5.055, 2.037], [4.336, 4.354, 4.68], [6.777, 4.82, 4.978], [11.027, 10.287, 7.554], [2.633, 2.21, 4.613], [7.911, 2.325, 2.141], [9.634, 11.138, 2.787], [1.733, 9.428, 9.861], [10.391, 1.57, 4.934], [10.556, 6.133, 6.611], [3.253, 8.463, 0.979], [0.675, 3.435, 6.206], [3.916, 10.887, 9.215], [1.012, 0.646, 3.152], [1.259, 6.986, 2.247], [7.72, 10.348, 0.175], [0.987, 7.266, 8.356], [5.422, 9.205, 3.124], [8.801, 8.068, 4.673], [2.995, 7.069, 9.995], [4.331, 2.662, 0.112]], "Si": [[6.841, 10.458, 7.247], [6.18, 6.081, 5.861], [5.01, 10.733, 2.629], [8.002, 3.676, 1.191], [10.742, 0.374, 3.883], [4.633, 8.336, 4.307], [10.438, 4.623, 11.113], [5.76, 3.499, 4.857], [6.538, 7.284, 10.65], [4.774, 4.085, 7.558], [8.261, 8.18, 6.182], [2.239, 8.096, 9.019], [11.087, 0.413, 8.537], [6.842, 1.857, 3.295], [0.656, 9.92, 6.189], [2.775, 2.073, 0.362], [2.434, 10.902, 9.872], [2.5, 1.279, 3.346], [0.799, 6.861, 6.751], [0.724, 5.421, 2.595], [8.651, 6.53, 1.342], [4.111, 7.28, 11.163], [5.685, 2.862, 10.394], [10.51, 2.539, 6.252], [2.826, 7.4, 2.105]], "Zr": [[5.937, 10.633, 10.494], [3.776, 10.349, 7.045], [2.391, 4.16, 5.345]]}}, "structure_relaxed_by_dft": {"cubic_cell_side_angstrom": 11.142, "positions_angstrom": {"Ca": [[10.839, 7.943, 3.799], [9.428, 6.3, 8.548], [9.264, 0.746, 0.627], [8.771, 9.568, 9.192], [3.973, 4.182, 2.291], [7.45, 2.125, 7.204], [1.294, 3.349, 8.613], [7.93, 9.288, 2.738], [9.117, 5.247, 5.077]], "O": [[5.524, 7.084, 4.765], [3.716, 6.217, 1.378], [7.202, 7.206, 0.99], [2.745, 2.213, 2.01], [3.189, 3.845, 7.392], [1.981, 5.997, 6.065], [10.668, 5.626, 3.588], [5.42, 3.679, 8.989], [4.968, 10.928, 1.05], [5.317, 6.16, 10.616], [9.452, 5.953, 0.033], [5.256, 5.577, 7.094], [1.503, 0.697, 8.88], [9.367, 3.342, 0.358], [6.472, 9.76, 8.649], [2.484, 0.472, 0.151], [7.105, 2.258, 4.833], [3.178, 8.614, 7.832], [8.182, 0.116, 7.465], [7.687, 7.367, 9.567], [1.796, 2.977, 10.696], [3.256, 7.76, 3.605], [9.136, 3.41, 6.42], [6.703, 3.706, 0.223], [3.661, 0.108, 3.335], [0.816, 8.297, 5.935], [7.543, 6.658, 6.451], [9.191, 8.333, 7.418], [7.053, 9.278, 6.075], [5.58, 2.88, 3.203], [2.007, 10.77, 6.195], [0.335, 4.714, 1.162], [9.412, 7.684, 2.081], [5.359, 8.471, 10.788], [5.516, 3.079, 6.479], [1.972, 4.663, 3.298], [10.93, 10.191, 4.816], [10.188, 0.169, 9.827], [10.672, 1.744, 7.675], [4.288, 9.296, 5.482], [6.433, 0.291, 3.105], [6.374, 1.46, 9.983], [5.56, 0.227, 6.812], [10.789, 4.557, 9.546], [8.188, 5.044, 2.054], [4.331, 4.346, 4.666], [6.767, 4.808, 4.96], [11.006, 10.255, 7.543], [2.635, 2.195, 4.628], [7.908, 2.317, 2.147], [9.583, 11.117, 2.794], [1.722, 9.401, 9.85], [10.35, 1.586, 4.917], [10.527, 6.116, 6.589], [3.234, 8.462, 0.963], [0.662, 3.445, 6.185], [3.909, 10.869, 9.208], [1.001, 0.645, 3.149], [1.251, 6.966, 2.22], [7.7, 10.321, 0.131], [0.966, 7.253, 8.337], [5.402, 9.175, 3.106], [8.797, 8.032, 4.649], [2.977, 7.037, 9.975], [4.327, 2.644, 0.118]], "Si": [[6.832, 10.436, 7.206], [6.156, 6.068, 5.838], [4.998, 10.707, 2.613], [7.992, 3.669, 1.2], [10.704, 0.379, 3.879], [4.612, 8.325, 4.298], [10.42, 4.601, 11.081], [5.752, 3.482, 4.853], [6.525, 7.258, 10.621], [4.759, 4.081, 7.551], [8.25, 8.162, 6.157], [2.226, 8.072, 9.001], [11.06, 0.412, 8.519], [6.842, 1.836, 3.301], [0.655, 9.897, 6.174], [2.768, 2.067, 0.373], [2.423, 10.876, 9.864], [2.494, 1.274, 3.35], [0.796, 6.843, 6.731], [0.728, 5.402, 2.582], [8.635, 6.521, 1.344], [4.103, 7.261, 11.136], [5.678, 2.857, 10.377], [10.472, 2.547, 6.242], [2.814, 7.405, 2.098]], "Zr": [[5.918, 10.6, 10.452], [3.774, 10.344, 7.041], [2.385, 4.15, 5.334]]}}, "run_times": ["melt and quench on the learned potential PET-MAD-S 1.6 (with VASP's single points, to correct its pressure), 6 runs (99 to 102 atoms): 5,565 to 7,240 s each on 4 vCPUs (AMD EPYC).", "r²SCAN+rVV10 relaxation in VASP, 6 runs (99 to 102 atoms): 332 to 1,411 s each on 16 vCPUs (AMD EPYC, Intel Xeon).", "r²SCAN response to a field in VASP, 4 runs (99 to 102 atoms): 1,214 to 1,845 s each on 16 vCPUs (AMD EPYC, Intel Xeon).", "r²SCAN+rVV10 force constants in VASP, 4 runs (99 to 102 atoms): 454 to 804 s each on 16 vCPUs (AMD EPYC).", "r²SCAN+rVV10 elastic constants in VASP, 6 runs (99 to 102 atoms): 997 to 1,269 s each on 16 vCPUs (AMD EPYC).", "HSE06 levels in VASP, 4 runs (99 to 102 atoms): 184 to 204 s each on 16 vCPUs (AMD EPYC, Intel Xeon).", "r²SCAN optical spectrum in VASP, 4 runs (99 to 102 atoms): 395 to 1,015 s each on 16 vCPUs (AMD EPYC, Intel Xeon)."]}